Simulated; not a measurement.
{"formula": "RbAsF6", "space_group": "R-3", "property": "effective masses", "method": {"name": "r²SCAN without spin–orbit coupling or phonons, as the bare bands' conductivity masses, averaged over each edge's carriers at 300 K", "program": "The DFT code and BoltzTraP2 26.3.1", "known_error": "We have no test on bands as narrow as its holes', whose masses depend strongly on the functional, and whose real carriers often hop as small polarons, while in our tests the electrons' masses of 12 semiconductors were 8% off HSE06's."}, "notes": ["A carrier's mass is the harmonic mean over directions.", "The distance to the next band is the least at one k-point, among the states within 0.1 eV of the edge.", "A density-of-states mass gives the effective density of states at 300 K, and can lie under the conductivity mass where a band isn't parabolic.", "The remaining notes are on the crystal's structure and ground state.", "The gap of a halide in r²SCAN is typically 25 to 35% too narrow, by our tests."], "values": {"electron_mass_mₑ": 0.91, "electron_masses_by_direction_mₑ": {"in the ab plane": 0.89, "along c": 0.97}, "electron_density_of_states_mass_mₑ": 0.89, "effective_density_of_conduction_states_at_300_K_per_cm3": 2.1e+19, "conduction_bottom_at": "Γ", "distance_to_the_next_conduction_band_eV": 4.38, "hole_mass_mₑ": 25, "hole_masses_by_direction_mₑ": {"in the ab plane": 22, "along c": 34}, "hole_density_of_states_mass_mₑ": 22, "effective_density_of_valence_states_at_300_K_per_cm3": 2.6e+21, "valence_top_at": "Γ", "distance_to_the_next_valence_band_eV": 0.0}, "structure": {"cell": {"a": 7.459, "c": 7.481}, "sites": [["Rb", "3a", 0, 0, 0], ["As", "3b", 0, 0, 0.5], ["F", "18f", 0.0612, 0.2126, 0.6357]], "relaxed_in": "r²SCAN", "starting_structure": "a calculated one from the Materials Project"}, "ground_state": {"method": "r²SCAN", "program": "dft", "energy_above_hull_meV_per_atom": 0, "magnetic_order": "none"}, "run_times": {"this_property": ["r²SCAN single point with band energies, 3 runs (8 atoms, 81 k-points): from 9 s (bands at 79 k-points) to 17 s (bands at 224 k-points) on 4 vCPUs (AMD EPYC), summing to 38 s.", "r²SCAN single point with band energies, 2 runs (8 atoms, 81 k-points, bands at 320 k-points): 6 to 8 s each on 16 vCPUs (AMD EPYC).", "BoltzTraP2, band interpolation and Boltzmann transport (8 atoms, 4 bands, 379 irreducible k-points): 6 s on 4 vCPUs (Intel Xeon).", "Together these used 6.7 vCPU-minutes."]}}